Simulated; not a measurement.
{"formula": "KSe2Br4", "space_group": "P1", "property": "band gap", "method": {"name": "HSE06, without phonons or spin–orbit coupling, but for the values that name the coupling", "program": "dft", "known_error": "In our tests on 150 semiconductors to which it gave 1 to 4 eV, HSE06 missed the measured gap by 0.3 eV on average, and was up to about 1 eV too narrow in ionic ones."}, "notes": ["HSE06's band edges were sought on its k-mesh, at points where the ground state's bands lie at or near their edges, and where its own levels pointed to a narrower gap. So a place that symmetry doesn't fix is usually taken from those bands, and is only rough.", "Coordinates of k are in the reciprocal axes of the conventional cell."], "caution": "The crystal's structure or ground state is in some doubt; see the notes after the results.", "values": {"band_gap_eV": 2.59, "gap_type": "indirect", "valence_top_at": "zone-boundary point k = (0.5, 0, −0.5)", "conduction_bottom_at": "near k = (0.3, 0.58, 0.46)", "least_direct_gap_eV": 2.65, "least_direct_gap_at": "near k = (0.39, 0.59, 0.46)", "band_gap_with_spin_orbit_eV": 2.55}, "structure": {"cell": {"a": 7.321, "b": 7.959, "c": 9.195, "alpha": 79.17, "beta": 91.78, "gamma": 64.48}, "sites": [["K", "1a", 0, 0, 0], ["K", "1a", 0.2171, 0.4348, 0.6618], ["Se", "1a", 0.2305, 0.1799, 0.3911], ["Se", "1a", 0.2695, 0.4154, 0.2395], ["Se", "1a", 0.5671, -0.0498, 0.8613], ["Se", "1a", 0.5726, 0.6474, 0.807], ["Br", "1a", 0.0684, 0.7045, 0.3294], ["Br", "1a", 0.1842, 0.8404, 0.7052], ["Br", "1a", 0.4909, 0.73, 0.0905], ["Br", "1a", 0.516, 0.2449, 0.9957], ["Br", "1a", 0.6479, 0.0846, 0.6206], ["Br", "1a", 0.6569, 0.6213, 0.558], ["Br", "1a", 0.9469, 0.4433, 0.9218], ["Br", "1a", 0.9005, 0.2107, 0.3068]], "relaxed_in": "r²SCAN+rVV10", "starting_structure": "a calculated one from the Alexandria database"}, "ground_state": {"method": "r²SCAN+rVV10", "program": "dft", "energy_above_hull_meV_per_atom": 70, "band_gap_eV": 1.86, "magnetic_order": "none"}, "notes_on_the_results": {"notes": ["The gap with spin–orbit coupling is HSE06's, less the 0.04 eV that the coupling takes from the gap in r²SCAN on this structure.", "The remaining notes are on the crystal's structure and ground state.", "The crystal's relaxation moved far from the starting structure."]}, "run_times": {"this_property": ["HSE06 single point with band energies (14 atoms, 24 k-points, bands at 7 k-points): 48 s on 32 vCPUs (Intel Xeon).", "r²SCAN single point (14 atoms, 24 k-points): 23 s on 4 vCPUs (Intel Xeon).", "r²SCAN single point (14 atoms, 100 k-points): 28 s on 16 vCPUs (Intel Xeon).", "r²SCAN single point with band energies, 2 runs (14 atoms, 24 k-points): 29 s (bands at 83 k-points) and 46 s (bands at 108 k-points) on 16 vCPUs (Intel Xeon).", "r²SCAN single point with band energies (14 atoms, 24 k-points, bands at 15 k-points): 36 s on 4 vCPUs (Intel Xeon).", "r²SCAN+SOC single point with band energies (14 atoms, 24 k-points, with a search for the band edges over many further k-points): 2.2 min on 16 vCPUs (Intel Xeon).", "Together these used 92 vCPU-minutes.", "Of these, the runs added for a study of the band edges with spin–orbit coupling (methods run: r²SCAN, r²SCAN+SOC) used 67 vCPU-minutes.", "A calculation may also rest on runs that weren't added for it."]}}